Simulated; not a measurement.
{"formula": "GeF2", "space_group": "Pnma", "property": "Seebeck coefficient against doping and temperature", "of": {"carriers": "holes"}, "method": {"name": "Boltzmann equation at a constant relaxation time, on r²SCAN's bands with spin–orbit coupling and without rVV10", "program": "The DFT code and BoltzTraP2 26.3.1", "known_error": "In our only tests with gaps over 1 eV in r²SCAN, on three oxides and TiCoSb, whose gaps reach 2.2 eV, it fell short of all 14 measured coefficients, typically by a third. Our checks add no k-points between the lines that a note describes, so a value can occasionally be off by several times what they show, above all where many bands cross near an edge, as in a supercell."}, "notes": ["Each mass is that of one parabolic band with as many holes and the same conductivity or Seebeck coefficient.", "The values without an axis are for grains of all orientations side by side.", "While one sign of carrier conducts, the coefficient depends on how the relaxation time changes with energy, and not on its length. The second set of values has scattering in proportion to the density of states, which in doped crystals missed measurements by more, nearly always falling short, and sometimes had the wrong sign.", "Doping only moves the Fermi level in the static crystal's bands, which is crude at 10²¹ per cm³. Phonon drag and polarons are left out, and whether the crystal can be so doped or so heated isn't calculated.", "The remaining notes are on the crystal's structure and ground state.", "The gap of a halide in r²SCAN+rVV10 is typically 25 to 35% too narrow, by our tests."], "caution": "Some of these results are doubtful; see the notes after them.", "structure": {"cell": {"a": 8.271, "b": 5.224, "c": 4.285}, "sites": [["Ge", "4c", 0.1131, 0.25, 0.2612], ["F", "4a", 0, 0, 0], ["F", "4c", 0.2781, 0.25, 0.9819]], "relaxed_in": "r²SCAN+rVV10", "starting_structure": "a calculated one from the Materials Project"}, "values": {"net_doping_per_cm3": [1e+18, 1e+19, 1e+20, 1e+21], "seebeck_coefficient_microvolt_per_K": {"300 K": [772, 574, 377, 190], "600 K": [845, 646, 448, 251], "900 K": [875, 676, 478, 279]}, "seebeck_coefficient_with_scattering_by_density_of_states_microvolt_per_K": {"300 K": [720, 522, 327, 158], "600 K": [835, 637, 439, 250], "900 K": [890, 692, 494, 299]}, "seebeck_coefficient_by_axis_microvolt_per_K": {"a": {"300 K": [747, 549, 352, 163], "600 K": [805, 607, 408, 210], "900 K": [824, 626, 427, 227]}, "b": {"300 K": [773, 575, 379, 196], "600 K": [858, 660, 462, 266], "900 K": [892, 694, 495, 297]}, "c": {"300 K": [822, 624, 425, 222], "600 K": [861, 662, 464, 263], "900 K": [879, 680, 482, 281]}}, "conductivity_over_relaxation_time_1e18_per_ohm_m_s": {"300 K": [0.0057, 0.057, 0.57, 5.5], "600 K": [0.0052, 0.052, 0.52, 5.1], "900 K": [0.0049, 0.049, 0.49, 4.8]}, "conductivity_over_relaxation_time_by_axis_1e18_per_ohm_m_s": {"a": {"300 K": [0.0059, 0.059, 0.58, 5.1], "600 K": [0.0041, 0.041, 0.41, 3.8], "900 K": [0.0031, 0.031, 0.31, 2.9]}, "b": {"300 K": [0.0087, 0.087, 0.86, 8.2], "600 K": [0.0084, 0.084, 0.83, 8.3], "900 K": [0.0085, 0.085, 0.85, 8.5]}, "c": {"300 K": [0.0027, 0.027, 0.27, 3.0], "600 K": [0.0031, 0.031, 0.31, 3.2], "900 K": [0.0031, 0.031, 0.31, 3.1]}}, "fermi_level_below_the_valence_band_top_eV": {"300 K": [-0.17, -0.11, -0.05, 0.02], "600 K": [-0.39, -0.27, -0.15, -0.02], "900 K": [-0.63, -0.45, -0.27, -0.08]}, "conductivity_mass_in_electron_masses": {"300 K": [4.9, 4.9, 4.9, 5.2], "600 K": [5.4, 5.4, 5.5, 5.5], "900 K": [5.8, 5.8, 5.8, 5.8]}, "seebeck_mass_in_electron_masses": {"300 K": [8.6, 8.6, 8.7, 8.8], "600 K": [7.6, 7.6, 7.6, 7.4], "900 K": [6.4, 6.4, 6.4, 6.2]}, "highest_power_factor_over_relaxation_time_1e10_W_per_m_K2_s": {"300 K": 20, "600 K": 32, "900 K": 38}, "doping_at_that_power_factor_per_cm3": {"300 K": 1e+21, "600 K": 1e+21, "900 K": 1e+21}, "seebeck_coefficient_at_that_power_factor_microvolt_per_K": {"300 K": 190, "600 K": 251, "900 K": 279}, "gap_of_these_bands_eV": 4.5}, "ground_state": {"method": "r²SCAN+rVV10", "program": "dft", "energy_above_hull_meV_per_atom": 28, "magnetic_order": "none"}, "notes_on_the_results": {"notes": ["The bands have a gap of 4.50 eV, against a gap of 4.51 eV without spin–orbit coupling.", "Within 0.3 eV of their top, the valence bands have maxima at Γ (one valley) and at the zone-boundary point k = (0.5, 0, 0.5) (one valley, 0.08 eV lower). Here k is in the reciprocal axes of the conventional cell. Valleys with a barrier of under 15 meV between them count as one. Where two bands cross, the interpolation can make the crossing look like a valley.", "The sums count the calculated bands' states within 1.2 eV of the band edges, with BoltzTraP2's limit on the Fermi function's argument (fd._FD_XMAX) set to 60. For the second set, our script finds the mean squared velocity at each energy in bins of 0.005 meV, on up to eight randomly shifted k-meshes.", "BoltzTraP2 interpolated the bands from 650 k-points that symmetry leaves distinct, and misses further points near the edges by about 1 meV. The crystal's lattice planes lie up to 8.3 Å apart, so each k-point near a band edge was put on a line of 12 across the zone, at right angles to those planes. As a check, the sums were repeated with lines of half as many, and with a Fourier series that is smoother from one line to the next, each time with other random shifts. That changes the given tables of Seebeck coefficients and conductivities by 3% or less, with a coefficient's size taken as at least 86 μV/K and at most 500.", "The highest power factor is sought among the dopings of 10¹⁷ to 10²¹ per cm³ that give the coefficient the carriers' own sign, and leave the Fermi level within 0.5 eV of the gap. At 300, 600 and 900 K it is still rising at one of those limits.", "The remaining notes are on the crystal's structure and ground state.", "Another structure of this formula, a measured one (COD 1528938) in space group P2_12_12_1, lies 7 meV per atom below the crystal."]}, "run_times": {"this_property": ["r²SCAN single point, 2 runs (12 atoms): 7 s (48 k-points) and 12 s (210 k-points) on 4 vCPUs (AMD EPYC).", "r²SCAN single point with band energies, 2 runs (12 atoms, 48 k-points): 7 s (bands at 18 k-points) and 12 s (bands at 67 k-points) on 4 vCPUs (AMD EPYC).", "r²SCAN+SOC single point with band energies, 3 runs (12 atoms, 48 k-points): from 9 s (bands at 48 k-points) to 30 s (bands at 195 k-points) on 16 vCPUs (AMD EPYC), summing to 51 s.", "r²SCAN+SOC single point with band energies, 2 runs (12 atoms, 48 k-points, bands at 203 k-points): 46 to 63 s each on 16 vCPUs.", "BoltzTraP2, band interpolation and Boltzmann transport, 3 runs (12 atoms, 8 bands): from 19 s (379 irreducible k-points) to 25 s (650 irreducible k-points) on 4 vCPUs (AMD EPYC), summing to 65 s.", "BoltzTraP2, band interpolation and search for valleys (12 atoms, 8 bands, 250 irreducible k-points): 3 s on 4 vCPUs (AMD EPYC).", "Together these used 50 vCPU-minutes."]}}